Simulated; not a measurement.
{"formula": "C26H46O4", "space_group": "P-1", "property": "electric field gradients and quadrupole couplings", "method": {"name": "r²SCAN+rVV10", "program": "dft", "known_error": "In our tests on 74 crystals, 83 quadrupole couplings of various elements lay typically 10% from the measured ones, and within 25% four times in five, though small ones can be far off."}, "notes": ["The gradients are for atoms at rest. Vzz is the tensor's principal value of largest size. A coupling is the size of eQVzz/h, for the isotope's tabulated quadrupole moment Q (Stone, IAEA, INDC(NDS)-0833, 2021). A site's number counts its element's sites in the structure's order.", "Our tests had no ²H. Where water or a CH₃, NH₃ or NH₄ group turns, a measured coupling is an average, and can be far smaller.", "The remaining notes are on the crystal's structure and ground state.", "In a crystal of molecules, the gap in r²SCAN+rVV10 was typically 35 to 45% narrower than by G₀W₀ in our tests."], "caution": "Some of these results are doubtful; see the notes after them.", "structure": {"cell": {"a": 6.396, "b": 8.581, "c": 11.227, "alpha": 106.98, "beta": 91.86, "gamma": 95.55}, "sites": [["C", "2i", 0.01, 0.4268, 0.301], ["C", "2i", 0.015, 0.2431, 0.8689], ["C", "2i", 0.1488, 0.1929, 0.9633], ["C", "2i", 0.1832, 0.8751, 0.1797], ["C", "2i", 0.1938, 0.6808, 0.7474], ["C", "2i", 0.2924, 0.1998, 0.531], ["C", "2i", 0.3069, 0.4305, 0.4374], ["C", "2i", 0.3114, -0.0004, 0.6326], ["C", "2i", 0.3205, 0.6254, 0.8415], ["C", "2i", 0.3484, 0.3089, 0.0128], ["C", "2i", 0.4013, 0.3557, 0.5172], ["C", "2i", 0.4054, 0.5738, 0.4204], ["C", "2i", 0.4776, 0.2606, 0.11], ["H", "2i", 0.0185, 0.449, 0.6454], ["H", "2i", 0.028, 0.6331, 0.0877], ["H", "2i", 0.0541, 0.1837, 0.0413], ["H", "2i", 0.1078, 0.4358, 0.2242], ["H", "2i", 0.1106, 0.2526, 0.7916], ["H", "2i", 0.1442, 0.9995, 0.2241], ["H", "2i", 0.1276, 0.2145, 0.5536], ["H", "2i", 0.1565, 0.8061, 0.7906], ["H", "2i", 0.1466, 0.0027, 0.6565], ["H", "2i", 0.1915, 0.0688, 0.9201], ["H", "2i", 0.2253, 0.6209, 0.9202], ["H", "2i", 0.2775, 0.8385, 0.2478], ["H", "2i", 0.2823, 0.8815, 0.1033], ["H", "2i", 0.2881, 0.6835, 0.6683], ["H", "2i", 0.2849, 0.1016, 0.4415], ["H", "2i", 0.3187, 0.903, 0.5443], ["H", "2i", 0.3076, 0.4342, 0.0533], ["H", "2i", 0.335, 0.6328, 0.3586], ["H", "2i", 0.359, 0.5003, 0.7988], ["H", "2i", 0.4029, 0.9721, 0.706], ["H", "2i", 0.3818, 0.257, 0.1887], ["H", "2i", 0.4447, 0.3136, 0.9346], ["H", "2i", 0.4829, 0.8651, 0.9303], ["O", "2i", 0.118, 0.3529, 0.38], ["O", "2i", 0.4003, 0.1533, 0.6245]], "relaxed_in": "r²SCAN+rVV10", "starting_structure": "a measured one from the Crystallography Open Database"}, "values": {"sites": {"C1": {"Vzz_1e21_V_per_m2": 4.29, "asymmetry": 0.02}, "C2": {"Vzz_1e21_V_per_m2": -0.39, "asymmetry": 0.41}, "C3": {"Vzz_1e21_V_per_m2": -0.24, "asymmetry": 0.5}, "C4": {"Vzz_1e21_V_per_m2": 0.43, "asymmetry": 0.53}, "C5": {"Vzz_1e21_V_per_m2": -0.55, "asymmetry": 0.85}, "C6": {"Vzz_1e21_V_per_m2": 3.43, "asymmetry": 0.14}, "C7": {"Vzz_1e21_V_per_m2": -3.08, "asymmetry": 0.53}, "C8": {"Vzz_1e21_V_per_m2": 3.95, "asymmetry": 0.05}, "C9": {"Vzz_1e21_V_per_m2": -0.47, "asymmetry": 0.67}, "C10": {"Vzz_1e21_V_per_m2": -0.3, "asymmetry": 0.1}, "C11": {"Vzz_1e21_V_per_m2": 1.79, "asymmetry": 0.49}, "C12": {"Vzz_1e21_V_per_m2": 1.86, "asymmetry": 0.19}, "C13": {"Vzz_1e21_V_per_m2": -0.33, "asymmetry": 0.4}, "H1": {"Vzz_1e21_V_per_m2": 2.65, "asymmetry": 0.06, "isotope": "2H", "quadrupole_coupling_size_MHz": 0.183, "highest_NQR_line_MHz": 0.14}, "H2": {"Vzz_1e21_V_per_m2": 2.73, "asymmetry": 0.02, "isotope": "2H", "quadrupole_coupling_size_MHz": 0.189, "highest_NQR_line_MHz": 0.142}, "H3": {"Vzz_1e21_V_per_m2": 2.72, "asymmetry": 0.02, "isotope": "2H", "quadrupole_coupling_size_MHz": 0.188, "highest_NQR_line_MHz": 0.142}, "H4": {"Vzz_1e21_V_per_m2": 2.62, "asymmetry": 0.06, "isotope": "2H", "quadrupole_coupling_size_MHz": 0.181, "highest_NQR_line_MHz": 0.139}, "H5": {"Vzz_1e21_V_per_m2": 2.71, "asymmetry": 0.02, "isotope": "2H", "quadrupole_coupling_size_MHz": 0.187, "highest_NQR_line_MHz": 0.141}, "H6": {"Vzz_1e21_V_per_m2": 2.76, "asymmetry": 0.02, "isotope": "2H", "quadrupole_coupling_size_MHz": 0.19, "highest_NQR_line_MHz": 0.144}, "H7": {"Vzz_1e21_V_per_m2": 2.57, "asymmetry": 0.06, "isotope": "2H", "quadrupole_coupling_size_MHz": 0.178, "highest_NQR_line_MHz": 0.136}, "H8": {"Vzz_1e21_V_per_m2": 2.73, "asymmetry": 0.02, "isotope": "2H", "quadrupole_coupling_size_MHz": 0.188, "highest_NQR_line_MHz": 0.142}, "H9": {"Vzz_1e21_V_per_m2": 2.66, "asymmetry": 0.08, "isotope": "2H", "quadrupole_coupling_size_MHz": 0.184, "highest_NQR_line_MHz": 0.142}, "H10": {"Vzz_1e21_V_per_m2": 2.72, "asymmetry": 0.03, "isotope": "2H", "quadrupole_coupling_size_MHz": 0.188, "highest_NQR_line_MHz": 0.142}, "H11": {"Vzz_1e21_V_per_m2": 2.73, "asymmetry": 0.03, "isotope": "2H", "quadrupole_coupling_size_MHz": 0.189, "highest_NQR_line_MHz": 0.143}, "H12": {"Vzz_1e21_V_per_m2": 2.75, "asymmetry": 0.03, "isotope": "2H", "quadrupole_coupling_size_MHz": 0.19, "highest_NQR_line_MHz": 0.144}, "H13": {"Vzz_1e21_V_per_m2": 2.8, "asymmetry": 0.03, "isotope": "2H", "quadrupole_coupling_size_MHz": 0.193, "highest_NQR_line_MHz": 0.146}, "H14": {"Vzz_1e21_V_per_m2": 2.7, "asymmetry": 0.02, "isotope": "2H", "quadrupole_coupling_size_MHz": 0.187, "highest_NQR_line_MHz": 0.141}, "H15": {"Vzz_1e21_V_per_m2": 2.56, "asymmetry": 0.07, "isotope": "2H", "quadrupole_coupling_size_MHz": 0.177, "highest_NQR_line_MHz": 0.136}, "H16": {"Vzz_1e21_V_per_m2": 2.63, "asymmetry": 0.07, "isotope": "2H", "quadrupole_coupling_size_MHz": 0.182, "highest_NQR_line_MHz": 0.14}, "H17": {"Vzz_1e21_V_per_m2": 2.71, "asymmetry": 0.02, "isotope": "2H", "quadrupole_coupling_size_MHz": 0.187, "highest_NQR_line_MHz": 0.141}, "H18": {"Vzz_1e21_V_per_m2": 2.93, "asymmetry": 0.07, "isotope": "2H", "quadrupole_coupling_size_MHz": 0.203, "highest_NQR_line_MHz": 0.156}, "H19": {"Vzz_1e21_V_per_m2": 2.7, "asymmetry": 0.03, "isotope": "2H", "quadrupole_coupling_size_MHz": 0.186, "highest_NQR_line_MHz": 0.141}, "H20": {"Vzz_1e21_V_per_m2": 2.78, "asymmetry": 0.08, "isotope": "2H", "quadrupole_coupling_size_MHz": 0.192, "highest_NQR_line_MHz": 0.148}, "H21": {"Vzz_1e21_V_per_m2": 2.69, "asymmetry": 0.02, "isotope": "2H", "quadrupole_coupling_size_MHz": 0.186, "highest_NQR_line_MHz": 0.141}, "H22": {"Vzz_1e21_V_per_m2": 2.7, "asymmetry": 0.02, "isotope": "2H", "quadrupole_coupling_size_MHz": 0.187, "highest_NQR_line_MHz": 0.141}, "H23": {"Vzz_1e21_V_per_m2": 2.71, "asymmetry": 0.03, "isotope": "2H", "quadrupole_coupling_size_MHz": 0.187, "highest_NQR_line_MHz": 0.141}, "O1": {"Vzz_1e21_V_per_m2": 17.2, "asymmetry": 0.74, "Vzz_axis": "at 31° to its shortest bond (to C)", "isotope": "17O", "quadrupole_coupling_size_MHz": 10.6, "highest_NQR_line_MHz": 2.93}, "O2": {"Vzz_1e21_V_per_m2": -18.8, "asymmetry": 0.91, "Vzz_axis": "at 90° to its shortest bond (to C)", "isotope": "17O", "quadrupole_coupling_size_MHz": 11.6, "highest_NQR_line_MHz": 3.12}}}, "ground_state": {"method": "r²SCAN+rVV10", "program": "dft", "energy_above_hull_meV_per_atom": 111, "magnetic_order": "none"}, "notes_on_the_results": {"notes": ["By Löwdin's projections, O1's p orbital along the axis of Vzz holds 1.25 electrons, and the two across it 1.73 each on average; O2's p orbital along the axis of Vzz holds 1.89 electrons, and the two across it 1.43 each on average. These counts move charge from anions to cations, so they compare only between sites with like neighbours, and to about 0.03 electron. In our tests such counts followed large changes of a gradient, but not always those of about 10%.", "Where the asymmetry is near 1, Vzz's sign and axis say little.", "The remaining notes are on the crystal's structure and ground state.", "Its volume ends 10% smaller than in the measured structure from which it began. The calculation leaves out thermal and zero-point expansion."]}, "run_times": {"this_property": ["r²SCAN+rVV10 single point with electric field gradients (76 atoms, 72 k-points): 19 s on 16 vCPUs (AMD EPYC).", "r²SCAN+rVV10 single point (76 atoms, 72 k-points): 37 s on 16 vCPUs (AMD EPYC).", "Together these used 15 vCPU-minutes."]}}